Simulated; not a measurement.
{"fragment": "CH2CCH2", "formula": "C3H4", "face": "Ir(211)", "about": "Part of a network of reactions for the thermal atomic layer deposition of Ir on itself. The slab was cut from the crystal at rev-vdW-DF2's lattice (a = 3.859 Å), and is 8.5 Å thick, with its lowest 50% of atoms held. It has (111) terraces three atoms wide, between (100) steps. In rev-vdW-DF2's tests of this slab with Cl, CO and an adatom, a finer k-mesh than the energies' moved an energy of adsorption by up to 0.008 eV (0.4%), a wider cell (where the site was the same) by 0.009 eV (0.5%), and more held layers by 0.02 eV (1.2%), where the percentages are of those energies' mean size.", "method": "Plane-wave PAW DFT. rev-vdW-DF2 made the structures and vibrations, from starts that learned potentials proposed, and r²SCAN+rVV10, optB88-vdW and RPBE are single points on those structures. optB88-vdW is close kin to rev-vdW-DF2, so their agreement shows little, and RPBE has no dispersion, so it binds large fragments too weakly. A star marks what is adsorbed. Each fragment is alone in its cell on a clean face, where a film that grows is crowded and rough. Energies are electronic, with no zero-point energy unless they say so. The slab is Ir72, with its lowest 36 atoms held, in a cell of 1.09 nm² by 25 Å, with a dipole correction. Its k-mesh is 2×2 shifted for structures and 3×3 shifted for energies, which are extrapolated from a Gaussian smearing of 0.2 eV. Each energy had a search for lower electronic states. rev-vdW-DF2's also tested for a magnet, and the other methods have spin only where it found one. Free molecules and solids were relaxed in rev-vdW-DF2 too, in cells and meshes of their own, and each method has one cutoff for them and the slab. Atoms count as bonded within 1.22 times the sum of their covalent radii plus 0.1 Å, and hollows of different stacking aren't told apart. Wavenumbers are with the slab held still, so by the reduced mass the stretch of a bond to one of its atoms is too low, by up to about half where that atom is much the lighter.", "search": "The learned potential PET-MAD relaxed 112 starts, which were made by docking it at random sites. It then tried 64 changes to the lowest. Another learned potential relaxed 144 more starts. DFT relaxed 4 of the proposed structures.", "known_errors": ["Against 9 binding energies of H, O and small molecules on Ru, Rh and Ir, derived from measurements, the mean absolute error was 0.33 eV (29% of the mean size) in rev-vdW-DF2, 0.49 (43%) in r²SCAN+rVV10, 0.33 (29%) in optB88-vdW and 0.29 (25%) in RPBE. In rev-vdW-DF2, all of them were too strong. RPBE's error is mostly that of NH₃ and two alkanes, which it binds too weakly or not at all. In rev-vdW-DF2, 7 differences between them of over 0.2 eV (0.61 on average) were 25% off, and 100% had the right sign. So rev-vdW-DF2 missed our pass mark (0.2 eV and 25%, with differences under 50% off and 85% right in sign). Trends between faces are barely tested. No measured case had a halogen, a precursor or a large ligand, or was on Mo or a compound.", "A random 75 early fragments were searched again, about three times as hard and from another seed. In rev-vdW-DF2 that found a state over 0.1 eV lower (3% of a mean formation energy) in 6 of them, by at most 0.8 eV. The larger ones among them had had about 50 to 65 starts on PET-MAD, where later ones have 112."], "adsorption_energy_eV": {"reaction": "CH2CCH2(g) → CH2CCH2*", "rev-vdW-DF2": -3.01, "r²SCAN+rVV10": -3.35, "optB88-vdW": -2.9, "RPBE": -2.08, "range": "1.27 eV, 45% of their mean size (0.45 eV without RPBE)", "signs": "agree"}, "formation_energy_eV": {"reaction": "3 CH4(g) → CH2CCH2* + 4 H2(g)", "rev-vdW-DF2": 1.69, "r²SCAN+rVV10": 1.85, "optB88-vdW": 1.75, "RPBE": 2.76, "range": "1.07 eV, 53% of their mean size (0.16 eV without RPBE)", "signs": "agree"}, "desorption": {"about": "Whole, by detailed balance with an ideal gas, assuming that every collision sticks with no barrier, on 15 sites a nm². It may react sooner. The adsorbate's atoms vibrate harmonically on a rigid slab, with imaginary modes and those under 50 cm⁻¹ raised to that, which understates the entropy of what is loosely bound.", "°C": [200, 300, 400], "rev-vdW-DF2_zero_point_change_on_adsorbing_eV": 0.09, "free_energy_of_adsorption_at_10_Pa_eV": {"rev-vdW-DF2": [-1.63, -1.35, -1.07], "r²SCAN+rVV10": [-1.97, -1.69, -1.41], "optB88-vdW": [-1.51, -1.23, -0.96], "RPBE": [-0.7, -0.42, -0.14]}, "log10_rate_constant_per_s": {"rev-vdW-DF2": [-13.2, -7.8, -4.0], "r²SCAN+rVV10": [-16.8, -10.8, -6.5], "optB88-vdW": [-12.0, -6.8, -3.1], "RPBE": [-3.3, 0.4, 2.9], "range": [13.5, 11.2, 9.4], "range_without_RPBE": [4.8, 4.0, 3.4]}}, "in_rev-vdW-DF2": {"bonded": "C to 1 Ir (×2); C to 2 Ir", "bonds_to_the_slab_Å": {"C1–Ir(s)": [2.15], "C4–Ir(s)": [2.04, 2.21], "C5–Ir(s)": [2.19]}, "own_bonds_Å": {"C1–H2": 1.1, "C1–H3": 1.1, "C1–C4": 1.48, "C4–C5": 1.43, "C5–H6": 1.1, "C5–H7": 1.09}, "bader_charge_e": -0.25, "bader_charges_e": {"C1": -0.1, "H2": 0.05, "H3": 0.03, "C4": -0.23, "C5": -0.1, "H6": 0.04, "H7": 0.06}, "work_function_eV": {"clean": 5.53, "with_it": 5.13}, "d_band_centre_of_the_bonded_atoms_when_clean_eV": -2.03, "largest_move_of_a_slab_atom_Å": 0.1, "wavenumbers_cm-1": "139 217 230 353 410 469 561 705 723 894 909 970 992 1111 1263 1393 1425 2943 2994 3018 3079", "poses_and_their_eV_above_it_on_the_structures_mesh": [["C to 1 Ir (×2); C to 2 Ir", 0.0], ["C to 1 Ir (×2); C to 2 Ir", 0.03], ["C to 1 Ir (×2); C to 3 Ir", 0.43], ["C to 1 Ir (×2)", 0.62]], "structure_Å": "C1 0.00 0.00 1.50; H2 0.38 -0.97 1.84; H3 -0.98 0.24 1.95; C4 0.99 1.09 1.52; C5 0.81 2.35 2.17; H6 0.00 2.46 2.89; H7 1.67 3.01 2.33; Ir(s) -0.09 -0.05 -0.64; Ir(s) 0.24 2.58 0.07; Ir(s) 2.40 0.79 0.08"}, "run_times": ["a search for a fragment's poses with the learned potential PET-MAD (79 atoms): 444 s on 16 vCPUs (Intel Xeon).", "relaxations with a learned potential, and not DFT (79 atoms): 22 s on one shared H100.", "rev-vdW-DF2 relaxation of a slab, 5 runs (72 to 79 atoms): 37 to 361 s each on 16 vCPUs (AMD EPYC, Intel Xeon).", "rev-vdW-DF2 single point on a slab, with a search for lower electronic states, 3 runs (72 to 79 atoms): 23 to 422 s each on 16 vCPUs (AMD EPYC).", "r²SCAN+rVV10 single point on a slab, with a search for lower electronic states, 2 runs (72 to 79 atoms): 120 to 239 s each on 16 vCPUs (AMD EPYC, Intel Xeon).", "optB88-vdW single point on a slab, with a search for lower electronic states, 2 runs (72 to 79 atoms): 48 to 134 s each on 16 vCPUs (AMD EPYC).", "RPBE single point on a slab, with a search for lower electronic states, 2 runs (72 to 79 atoms): 37 to 53 s each on 16 vCPUs (AMD EPYC).", "rev-vdW-DF2 force constants of an adsorbate by finite differences in the DFT code, 2 runs (79 atoms): 330 to 496 s each on 16 vCPUs (AMD EPYC)."]}